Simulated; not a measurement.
{"step": "SiH2F2* → SiH2F* + F*", "face": "C54-TiSi₂(131)", "about": "Part of a network of reactions for the thermal atomic layer deposition of TiSi2 on itself. The slab was cut from the crystal at rev-vdW-DF2's lattice (a = 4.805, b = 8.267, c = 8.541 Å), and is 7.5 Å thick, with its lowest 50% of atoms held and Si and Ti outermost. In rev-vdW-DF2 its surface energy is 10% above that of the lowest face that was tried, (111), at chemical potentials midway between those of the film's equilibria with its two neighbouring solids. In rev-vdW-DF2's tests of this slab with Cl, CO and an adatom, a finer k-mesh than the energies' moved an energy of adsorption by up to 0.01 eV (0.8%), a wider cell (where the site was the same) by 0.008 eV (0.5%), and more held layers by 0.01 eV (0.7%), where the percentages are of those energies' mean size. By rev-vdW-DF2's static energies this ending would take up more Si even at the film's Si-poor limit, so a lone fragment here binds to a face that would probably be partly covered. The film is taken to be this form of the crystal, though it may grow in another, or be amorphous.", "method": "Plane-wave PAW DFT in our DFT code. rev-vdW-DF2 made the structures and vibrations, from starts that learned potentials proposed, and r²SCAN+rVV10, optB88-vdW and RPBE are single points on those structures. optB88-vdW is close kin to rev-vdW-DF2, so their agreement shows little, and RPBE has no dispersion, so it binds large fragments too weakly. A star marks what is adsorbed. Each fragment is alone in its cell on a clean face, where a film that grows is crowded and rough. Energies are electronic, with no zero-point energy unless they say so. The slab is Ti24Si48, with its lowest 36 atoms held, in a cell of 1.11 nm² by 22.5 Å, with a dipole correction. Its k-mesh is 2×2 shifted for structures and 3×3 shifted for energies, which are extrapolated from a Gaussian smearing of 0.2 eV. Each energy had a search for lower electronic states. rev-vdW-DF2's also tested for a magnet, and the other methods have spin only where it found one. Wavenumbers are with the slab held still, so by the reduced mass the stretch of a bond to one of its atoms is too low, by up to about half where that atom is much the lighter. Reactants and products are each at their lowest found, and apart, from runs that aren't among those timed here. For a metal complex that any cycle doses, a whole silane, H2, O2, O3 and N2O, that is only among the forms in which it lands from the gas. Free molecules and solids were relaxed in rev-vdW-DF2 too, in cells and meshes of their own, and each method has one cutoff for them and the slab. Atoms count as bonded within 1.22 times the sum of their covalent radii plus 0.1 Å, and hollows of different stacking aren't told apart.", "search": "The learned potential PET-MAD began 18 scans and 40 guesses with the bonds half made, and refined the lowest, which it also tried at 24 other places. Another learned potential climbed from 32 copies of the lowest tops. DFT tried 2 of the lowest paths, and a lower one may exist. Moves between sites and conformers are taken to be faster than the step. One calculator jumped between all these structures, which is the likely cause of any warning on its trajectory's energy.", "known_errors": ["Against 15 barriers of small molecules on Ru, Rh, Ir and NiAl, derived from measurements (three are those of functionals that match molecular beams, one of them RPBE), the mean absolute error was 0.41 eV (46% of the mean size) in rev-vdW-DF2, 0.50 (55%) in r²SCAN+rVV10, 0.35 (39%) in optB88-vdW and 0.16 (18%) in RPBE. On average rev-vdW-DF2 put the 7 from the gas 0.56 eV (77%) too low, the 5 splittings on the surface 0.29 eV (31%) too low and the 3 recombinations 0.28 eV (22%) too high. In rev-vdW-DF2, 29 differences between them of over 0.2 eV (0.87 on average) were 58% off, and 86% had the right sign. So rev-vdW-DF2 missed our pass mark (0.2 eV and 25%, with differences under 50% off and 85% right in sign). RPBE met it. Trends between faces are barely tested. No measured case had a halogen, a precursor or a large ligand, or was on Mo or a silicide.", "A random 162 steps were searched again on PET-MAD alone, about three times as hard and from another seed. In rev-vdW-DF2 its top was over 0.1 eV lower (about 14% of a typical barrier) in 24, and that much higher in 11. Only 10 of the lower ones were converged saddles that lead to the products, and those were at most 0.5 eV lower.", "As a test of the program alone, VASP made r²SCAN+rVV10 single points on the same structures for 1099 steps of smaller fragments without spin. Its barriers differed from our DFT code's by a mean 0.004 eV (0.6% of their mean size), and by at most 0.03."], "outcome": "The top is a saddle that was converged on DFT's forces, with a negative curvature along its mode. DFT relaxations from its two sides gave the structures before and after it. Those could stop at 0.05 eV/Å, so either may be a shelf and no true minimum.", "top_above_the_reactants_eV": {"rev-vdW-DF2": 0.12, "r²SCAN+rVV10": 0.22, "optB88-vdW": 0.09, "RPBE": 0.21, "range": "0.13 eV, 81% of their mean size (0.13 eV without RPBE)"}, "top_above_the_free_molecule_eV": {"rev-vdW-DF2": -1.14, "r²SCAN+rVV10": -1.16, "optB88-vdW": -1.1, "RPBE": -0.35, "range": "0.81 eV, 86% of their mean size (0.06 eV without RPBE)", "signs": "agree"}, "reaction_energy_eV": {"rev-vdW-DF2": -0.95, "r²SCAN+rVV10": -0.98, "optB88-vdW": -0.95, "RPBE": -1.02, "range": "0.07 eV, 7% of their mean size (0.03 eV without RPBE)", "signs": "agree"}, "rates": {"about": "By transition-state theory, at kT/h over the highest in free energy of the top and the two sides, with no tunnelling, diffusion or count of equivalent paths. Where two fragments meet, a constant is per site, and is to be multiplied by both coverages. The adsorbate's atoms vibrate harmonically on a rigid slab, with imaginary modes and those under 50 cm⁻¹ raised to that, which understates the entropy of what is loosely bound.", "°C": [200, 300, 400], "forward": {"rev-vdW-DF2_zero_point_change_to_the_top_eV": -0.04, "rev-vdW-DF2_prefactor_over_the_top_at_300_°C_per_s": "2.6e+12", "log10_rate_constant_per_s": {"rev-vdW-DF2": [11.5, 11.7, 11.8], "r²SCAN+rVV10": [10.4, 10.8, 11.1], "optB88-vdW": [11.8, 12.0, 12.1], "RPBE": [10.5, 10.9, 11.1], "range": [1.4, 1.2, 1.0], "range_without_RPBE": [1.4, 1.2, 1.0]}}, "backward": {"rev-vdW-DF2_zero_point_change_to_the_top_eV": 0.01, "rev-vdW-DF2_prefactor_over_the_top_at_300_°C_per_s": "3.1e+12", "log10_rate_constant_per_s": {"rev-vdW-DF2": [1.0, 3.0, 4.4], "r²SCAN+rVV10": [-0.5, 1.8, 3.4], "optB88-vdW": [1.3, 3.3, 4.7], "RPBE": [-0.8, 1.5, 3.2], "range": [2.1, 1.8, 1.5], "range_without_RPBE": [1.8, 1.5, 1.3]}}, "from_the_gas": {"about": "Of an ideal gas that is trapped at every collision, and then either leaves or takes this step, on 15 sites a nm².", "collisions_per_site_and_s_at_10_Pa": [9800.0, 8900.0, 8200.0], "log10_chance_per_collision": {"rev-vdW-DF2": [0.0, 0.0, 0.0], "r²SCAN+rVV10": [0.0, 0.0, 0.0], "optB88-vdW": [0.0, 0.0, 0.0], "RPBE": [-0.8, -1.3, -1.7], "range": [0.8, 1.3, 1.7], "range_without_RPBE": [0.0, 0.0, 0.0]}}}, "in_rev-vdW-DF2": {"apart": {"SiH2F2*": "Si to 1 Si and 2 Ti; H to 1 Ti (×2)", "F*": "F to 1 Ti", "SiH2F*": "Si to 3 Si and 2 Ti; H to 1 Ti (×2)"}, "along_the_path": {"before": {"eV_against_the_top_on_the_structures_mesh": -0.08, "parting_Si2–F5_Å": 1.83, "bonded": "F to 1 Ti (×2); Si to 2 Si and 2 Ti; H to 1 Ti"}, "top": {"eV_against_the_top_on_the_structures_mesh": 0.0, "parting_Si2–F5_Å": 2.27, "bonded": "F to 1 Ti (×2); Si to 2 Si and 2 Ti; H to 1 Ti"}, "after": {"eV_against_the_top_on_the_structures_mesh": -0.44, "parting_Si2–F5_Å": 3.56, "bonded": "F to 1 Ti (×2); Si to 2 Si and 2 Ti; H to 1 Ti"}}, "at_the_top": {"bonds_to_the_slab_Å": {"F1–Ti(s)": [2.17], "Si2–Ti(s)": [2.52, 3.13], "Si2–Si(s)": [2.52, 2.84], "H3–Ti(s)": [1.9], "F5–Ti(s)": [1.93]}, "own_bonds_Å": {"F1–Si2": 1.74, "Si2–H3": 1.62, "Si2–H4": 1.48, "Si2–F5": 2.27}, "bader_charge_e": -0.95, "bader_charges_e": {"F1": -0.86, "Si2": 1.88, "H3": -0.62, "H4": -0.61, "F5": -0.74}, "work_function_eV": {"clean": 4.38, "with_it": 4.62}, "d_band_centre_of_the_bonded_atoms_when_clean_eV": 1.04, "largest_move_of_a_slab_atom_Å": 0.24, "wavenumbers_cm-1": "142i 95 121 170 218 239 288 399 531 615 669 777 1271 1427 2194", "structure_Å": "F1 0.00 0.00 1.94; Si2 0.04 -1.71 1.63; H3 1.63 -1.84 1.35; H4 -0.06 -2.23 3.01; F5 -2.23 -1.74 1.76; Ti(s) 0.39 0.96 0.04; Si(s) -1.12 -0.96 -0.85; Ti(s) 1.34 -1.96 -0.52; Si(s) -0.66 -3.51 -0.01; Ti(s) -3.12 -2.17 0.10"}}, "run_times": ["a search for a fragment's poses with the learned potential PET-MAD (77 atoms): 729 s on 16 vCPUs (AMD EPYC).", "a search for a step's saddles with the learned potential PET-MAD (77 atoms): 1,334 s on 16 vCPUs (Intel Xeon).", "rev-vdW-DF2 search for a saddle and its ends in our DFT code, with the learned potential PET-MAD choosing the steps (77 atoms): 451 s on 16 vCPUs (AMD EPYC).", "rev-vdW-DF2 relaxation of a slab in our DFT code (72 atoms): 31 s on 16 vCPUs (AMD EPYC).", "rev-vdW-DF2 single point on a slab in our DFT code, with a search for lower electronic states, 3 runs (72 to 77 atoms): 17 to 199 s each on 16 vCPUs (AMD EPYC, Intel Xeon).", "r²SCAN+rVV10 single point on a slab in our DFT code, with a search for lower electronic states, 2 runs (72 to 77 atoms): 97 to 368 s each on 16 vCPUs (AMD EPYC, Intel Xeon).", "optB88-vdW single point on a slab in our DFT code, with a search for lower electronic states, 2 runs (72 to 77 atoms): 41 to 132 s each on 16 vCPUs (AMD EPYC, Intel Xeon).", "RPBE single point on a slab in our DFT code, with a search for lower electronic states, 2 runs (72 to 77 atoms): 21 to 38 s each on 16 vCPUs (Intel Xeon).", "searches for saddles and their ends with a learned potential, and not DFT (77 atoms): 21 s on one shared H100.", "rev-vdW-DF2 force constants of an adsorbate by finite differences in our DFT code (77 atoms): 242 s on 16 vCPUs (Intel Xeon)."]}